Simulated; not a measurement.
{"formula": "NiPt5Al2", "space_group": "Pbam", "property": "magnetic ground state among collinear orders", "method": {"name": "r²SCAN", "program": "dft", "known_error": "On metals of V to Ni other than oxides and halides in our tests, it told rightly whether a magnet has a net moment or is an antiferromagnet in 82 of 96, made strong magnets' net moments 14% too large on average, and gave moments to 13 of 22 that have no magnetic order. Its competing phases and elements may have used any of our builds. Put on one zero, their energies agreed within 0.13 meV per atom in nine of ten, but about one magnetic run in fifty ended in another state."}, "notes": ["The moments are spins alone, and a site's is that within a sphere whose radius is about 0.4 of its atom's shortest bond.", "A label such as Pt1 counts that element's sites, in the structure's order.", "The values with spin–orbit coupling rest on a further run, with no atom moved and the spins started along c. All the others leave it out.", "Moments that are too large can reverse the polarisation's sign, as they do in iron.", "In our tests r²SCAN made most magnetic metals' net moments too large, a few by over half. A weak moment can be several times too large, and even a large one may not be real."], "caution": "Some of these results are doubtful; see the notes after them.", "values": {"magnetic_order": "ferromagnetic", "kind_of_order_is_decided_in_this_method": true, "net_moment_μB_per_formula_unit": 1.34, "magnetisation_T": 0.14, "site_moments_μB": {"Ni": 0.88, "Pt1": 0.13, "Pt2": 0.12, "Pt3": 0.13}, "spin_polarisation_at_fermi_level_percent": -29, "with_spin_orbit": {"sizes_of_spin_moments_μB": {"Ni": 0.83}, "net_spin_moment_μB_per_formula_unit": 1.22}, "without_it_on_the_same_k_points": {"sizes_of_spin_moments_μB": {"Ni": 0.87}, "net_spin_moment_μB_per_formula_unit": 1.3}, "list_of_orders": [{"order": "parallel spins", "energy_meV_per_magnetic_atom": 0}, {"order": "spins opposed in none of the Ni–Ni pairs at 3.89 Å, none at 5.41 Å and half at 6.03 Å", "energy_meV_per_magnetic_atom": 9.9}, {"order": "spins opposed in none of the Ni–Ni pairs at 3.89 Å, none at 5.41 Å and all at 6.03 Å", "energy_meV_per_magnetic_atom": 29}, {"order": "spins opposed in none of the Ni–Ni pairs at 3.89 Å, all at 5.41 Å and half at 6.03 Å", "energy_meV_per_magnetic_atom": 43}, {"order": "spins opposed in all of the Ni–Ni pairs at 3.89 Å, none at 5.41 Å and half at 6.03 Å", "energy_meV_per_magnetic_atom": 50}]}, "structure": {"cell": {"a": 5.412, "b": 10.781, "c": 3.888}, "sites": [["Ni", "2a", 0, 0, 0], ["Pt", "2c", 0, 0.5, 0], ["Pt", "4g", 0.0405, 0.2399, 0], ["Pt", "4h", 0.2254, 0.8848, 0.5], ["Al", "4h", 0.2269, 0.6275, 0.5]], "relaxed_in": "r²SCAN", "starting_structure": "a calculated one from the Alexandria database"}, "ground_state": {"method": "r²SCAN", "program": "dft", "energy_above_hull_meV_per_atom": 9}, "notes_on_the_results": {"notes": ["By their coarse meshes of k-points, the list's energies can be several meV off.", "The polarisation is averaged over about 0.1 eV, and is negative since it favours the minority spin.", "This is the lowest state found from nine collinear starts. The list's distances and energies, per Ni, are from rougher runs with fewer k-points, on the structure relaxed from parallel spins. With the two compared states relaxed and with the full k-points, the best other state lies 8.1 meV per Ni higher. The best other state turns over less often than the simplest orders do, as with two layers up and two down, or unevenly, as with one spin in four. Against parallel spins, the lowest of the simplest lies at +26 meV per Ni with the full k-points. The list leaves out further states, from +59 up."]}}